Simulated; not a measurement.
{"formula": "FeSe", "space_group": "P4/nmm", "property": "sound speeds, the Debye temperature, and rough estimates of the thermal conductivity", "method": {"name": "Christoffel's equation for sound, starting from the crystal as relaxed in OFR2", "program": "VASP 6.6.1", "in_general": "The elastic constants, from strained cells in the ground state's own method, give the speeds and the Debye temperature. Cahill's model gives the conductivity of a glass, and Slack's formula a rough one for the crystal, with no scattering calculated and the anharmonicity guessed from Poisson's ratio. In our test on 51 measured crystals, with r²SCAN's elastic constants, Slack's was typically off by a factor of 2.6, either way. The ground state's own program gives the stresses. Our own scripts fit the elastic constants to them, and apply the published formulas.", "caveats": ["The ground state's runs didn't search the filling of the open d or f shell, so a state of lower energy, perhaps with a gap, may have been missed."]}, "structure": {"origin_choice": 2, "cell": {"a": 3.783, "c": 5.857}, "sites": [["Fe", "2a", 0.75, 0.25, 0], ["Se", "2c", 0.25, 0.25, 0.2477]], "relaxed_in": "OFR2", "starting_structure": "a measured one from the Crystallography Open Database"}, "values": {"longitudinal_sound_speed_of_a_polycrystal_in_km/s": null, "shear_sound_speed_of_a_polycrystal_in_km/s": null, "Debye_mean_of_the_sound_speeds_in_km/s": null, "highest_sound_speed_in_any_direction_in_km/s": null, "lowest_sound_speed_in_any_direction_in_km/s": null, "acoustic_impedance_of_a_polycrystal_in_MRayl": null, "Debye_temperature_from_the_elastic_constants_in_K": null, "least_lattice_thermal_conductivity_at_300_K_by_Cahill's_model_in_W/(m_K)": null, "lattice_thermal_conductivity_at_300_K_by_Slack's_formula_in_W/(m_K)": null}, "notes_on_the_results": {"notes": ["Sound, from the elastic constants by VASP's OFR2: not settled. This state's structure is not its own minimum, so it has no elastic constants."]}, "run_times": {"this_calculation": ["The learned potential PET-OMat, finite-difference Hessian to precondition DFT's relaxation (8 atoms): 11 s on 4 vCPUs (Intel Xeon).", "VASP, OFR2 relaxation, with its SCF unconverged, 2 runs (8 atoms, 72 k-points, spin-polarised): 51 to 84 min each on 16 vCPUs (AMD EPYC).", "VASP, check of an input that wasn't run, unfinished: 2 s on 16 vCPUs (AMD EPYC).", "Together these used 36 vCPU-hours."]}}